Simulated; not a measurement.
{"formula": "Ba4PtAu2", "space_group": "C2/m", "property": "orbital make-up of the electronic states", "method": {"name": "r²SCAN, with Löwdin's projections of the states", "program": "our DFT code", "known_error": "In our tests on 61 crystals, our DFT code and VASP agreed within 0.05 eV on a centre and 1 point on a share nine times in ten, but another choice of orbitals often changes a share by 10 to 60% of itself, and typically moves a centre by 0.1 eV, or by 0.3 for an early metal's d and 0.7 for a metal's p."}, "notes": ["Our DFT code projects the states on free atoms' orbitals, made orthogonal by Löwdin's method, and our own script averages over energy, so counts and shares are approximate.", "A shell's centre is the mean energy of the middle 80% of its filled states, over all its element's atoms, and its marks are the means around their 10% and 90% points. Its count includes its share of the bonds, so a formally empty shell has one too.", "Energies are from the Fermi level, and states are counted down to −12 eV, or −17 for Ba 5p. A shell may have gaps between its marks, so its centre is a mean and needn't be a level. Weight in a distant band can pull a mark far out, and the centre too.", "Densities of states are of both spins, and are converged to about 5%, except beside narrow peaks and in dips. Those at the Fermi level are averaged over about 0.1 eV, so beside a steep edge they take in its tail.", "The rest of the states lies in shells that aren't named, such as most elements' outer s, or in no orbital, as between the atoms. Most metals' empty p shells aren't projected on, so their neighbours' counts and shares take in part of that weight.", "The empty d shell of Ba is projected on for the shares, and not for the counts.", "The d shell of Ba is wide enough to take in part of the neighbours' states, so its weight at the Fermi level can be too high.", "These states are calculated without spin–orbit coupling, which would split Au 5d, Ba 5p and Pt 5d."], "structure": {"cell": {"a": 17.134, "b": 4.66, "c": 8.025, "beta": 118.15}, "sites": [["Ba", "4i", 0.1237, 0, 0.4404], ["Ba", "4i", 0.379, 0, 0.0308], ["Pt", "2a", 0, 0, 0], ["Au", "4i", 0.2593, 0, 0.2596]], "relaxed_in": "r²SCAN", "starting_structure": "a calculated one from the Alexandria database"}, "values": {"filled_shells": {"Ba 5p": {"electrons_per_atom": 6.0, "centre_eV": -14.24, "lower_mark_eV": -14.5, "upper_mark_eV": -14.0}, "Pt 5d": {"electrons_per_atom": 9.5, "centre_eV": -2.75, "lower_mark_eV": -3.0, "upper_mark_eV": -2.5}, "Au 5d": {"electrons_per_atom": 9.9, "centre_eV": -4.69, "lower_mark_eV": -4.8, "upper_mark_eV": -4.6}}, "states_at_the_fermi_level_per_eV_per_atom": 0.47, "mean_states_per_eV_per_atom_in_ranges_from_the_fermi_level": {"−1.5 to 0 eV": 0.38, "−0.3 to 0 eV": 0.62, "0 to 0.3 eV": 0.51, "0 to 1.5 eV": 1.12}, "shares_at_the_fermi_level_percent": {"Ba 5d": 61, "Pt 5d": 2, "Au 5d": 1, "the rest": 36}, "states_at_the_fermi_level_per_eV_per_atom_of_its_element": {"Ba 5d": 0.5, "Pt 5d": 0.05, "Au 5d": 0.02}}, "ground_state": {"method": "r²SCAN", "program": "our DFT code", "energy_above_hull_meV_per_atom": 50, "magnetic_order": "none"}, "notes_on_the_results": {"notes": ["Within 1.5 eV of the Fermi level the density of states, per eV and atom and averaged over about 0.1 eV, is highest (1.87) at +1.25 eV. Unaveraged, it is under 0.002, as in a gap or a very light band, from about −2.42 to −1.27 eV."]}, "run_times": {"this_property": ["Our DFT code, r²SCAN single point with density of states, 2 runs (7 atoms, 320 k-points, 2,250-point k-mesh for the density of states): 60 to 63 s each on 16 vCPUs (AMD EPYC).", "Of these, the runs added for the analysis of the shells (methods run: r²SCAN) used 16 vCPU-minutes.", "Of these, the runs added for the analysis of the Fermi level (methods run: r²SCAN) used 17 vCPU-minutes.", "A calculation may also rest on runs that weren't added for it."]}}